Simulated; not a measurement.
{"formula": "LaBi4Fe5O15", "space_group": "P1", "property": "effective masses", "method": {"name": "r²SCAN+U without spin–orbit coupling or phonons, as the bare bands' conductivity masses, averaged over each edge's carriers at 300 K", "program": "The DFT code and BoltzTraP2 26.3.1"}, "notes": ["A carrier's mass is the harmonic mean over directions.", "The distance to the next band is the least at one k-point, among the states within 0.1 eV of the edge.", "A density-of-states mass is that of one band with both spins which would hold as many carriers.", "Spin–orbit coupling on its heavy atoms can change the masses markedly.", "The moments are held in their order, which a real crystal may have lost at 300 K. Another order, even of nearly the same energy, can halve or double a heavy mass.", "Values are capped at 50 mₑ. A heavier mass is only rough, and the interpolation's noise can make it far too light.", "The calculated cell is nearly 5 copies of a smaller one. That folds the bands, so the next band can be the same one, brought from another wavevector.", "These masses can depend strongly on the U, and with the same U two codes differed by a quarter in one of our tests. Real carriers in such a crystal may hop as small polarons, which are left out.", "The remaining notes are on the crystal's structure and ground state.", "In our tests on oxides, the gap in r²SCAN with a U missed measured ones by 0.5 eV on average, and was about as often too wide as too narrow.", "r²SCAN+U can choose the wrong magnetic order, or give one to a crystal that really has none."], "caution": "Some of these results are doubtful; see the notes after them.", "structure": {"cell": {"a": 5.581, "b": 5.618, "c": 23.054, "alpha": 83.11, "beta": 89.95, "gamma": 60.25}, "sites": [["La", "1a", -0.005, 0.0124, 0], ["La", "1a", 0.3921, 0.2178, 0.1974], ["Bi", "1a", 0.1249, 0.759, 0.3022], ["Bi", "1a", 0.2207, 0.555, 0.6015], ["Bi", "1a", 0.3164, 0.3595, 0.9023], ["Bi", "1a", 0.5235, 0.9552, 0.5014], ["Bi", "1a", 0.6234, 0.7539, 0.8025], ["Bi", "1a", 0.7186, 0.5631, 0.103], ["Bi", "1a", 0.822, 0.3551, 0.401], ["Bi", "1a", 0.9228, 0.1555, 0.7014], ["Fe", "1a", 0.0378, 0.9291, 0.1471], ["Fe", "1a", 0.1339, 0.7336, 0.4463], ["Fe", "1a", 0.2323, 0.5342, 0.7465], ["Fe", "1a", 0.3264, 0.348, 0.0456], ["Fe", "1a", 0.4329, 0.1308, 0.3456], ["Fe", "1a", 0.5328, 0.9335, 0.6465], ["Fe", "1a", 0.635, 0.7318, 0.9475], ["Fe", "1a", 0.7267, 0.5525, 0.2464], ["Fe", "1a", 0.8323, 0.3336, 0.5462], ["Fe", "1a", 0.9318, 0.133, 0.846], ["O", "1a", 0.0149, 0.5396, 0.9809], ["O", "1a", 0.0325, 0.3952, 0.3081], ["O", "1a", 0.0698, 0.4011, 0.8091], ["O", "1a", 0.1006, 0.6617, 0.0929], ["O", "1a", 0.1235, 0.1652, 0.0819], ["O", "1a", 0.1273, 0.8818, 0.7893], ["O", "1a", 0.2099, 0.1753, 0.5816], ["O", "1a", 0.2252, 0.005, 0.9096], ["O", "1a", 0.2711, -0.0004, 0.4087], ["O", "1a", 0.2895, 0.2821, 0.6895], ["O", "1a", 0.3118, 0.7756, 0.6814], ["O", "1a", 0.3273, 0.482, 0.3891], ["O", "1a", 0.4195, 0.7478, 0.1797], ["O", "1a", 0.4289, 0.5998, 0.5088], ["O", "1a", 0.4918, 0.8772, 0.2897], ["O", "1a", 0.4863, 0.5787, 0.0076], ["O", "1a", 0.5116, 0.3759, 0.2802], ["O", "1a", 0.5327, 0.0741, 0.99], ["O", "1a", 0.6102, 0.3757, 0.7818], ["O", "1a", 0.6351, 0.1952, 0.1079], ["O", "1a", 0.6704, 0.1995, 0.6088], ["O", "1a", 0.6933, 0.4761, 0.8905], ["O", "1a", 0.7216, 0.9702, 0.8832], ["O", "1a", 0.7266, 0.6815, 0.5895], ["O", "1a", 0.81, 0.9768, 0.3813], ["O", "1a", 0.8263, 0.8005, 0.7094], ["O", "1a", 0.8907, 0.082, 0.4892], ["O", "1a", 0.8968, 0.7751, 0.2086], ["O", "1a", 0.9136, 0.5759, 0.4815], ["O", "1a", 0.929, 0.2787, 0.1891]], "relaxed_in": "r²SCAN+U (U = 2.5 eV on Fe)", "starting_structure": "a calculated one from the Materials Project"}, "values": {"electron_mass_mₑ": 5.9, "electron_masses_by_direction_mₑ": {"at 8° from the normal to the ac plane": 3.7, "at 2° from a": 4.5, "normal to the ab plane": "over 50"}, "electron_density_of_states_mass_mₑ": 2.4, "effective_density_of_conduction_states_at_300_K_per_cm3": 9.1e+19, "distance_to_the_next_conduction_band_of_its_spin_eV": 0.05, "distance_to_the_conduction_bottom_of_the_other_spin_eV": 0.03, "hole_mass_mₑ": 4.5, "hole_masses_by_direction_mₑ": {"at 4° from a": 2.5, "at 29° from [011]": 6.3, "at 38° from [01−1]": 10}, "hole_density_of_states_mass_mₑ": 6.0, "effective_density_of_valence_states_at_300_K_per_cm3": 3.7e+20, "distance_to_the_next_valence_band_of_its_spin_eV": 0.01, "distance_to_the_valence_top_of_the_other_spin_eV": 0.03}, "ground_state": {"method": "r²SCAN+U", "program": "dft", "energy_above_hull_meV_per_atom": 9, "magnetic_order": "ferrimagnetic"}, "notes_on_the_results": {"notes": ["Electrons: 3.68 mₑ at 8° from the normal to the ac plane, 4.48 at 2° from a and 86 normal to the ab plane, with a harmonic mean of 5.92. Their density-of-states mass, that of one band with both spins which would hold as many carriers as all their valleys do, is 2.35 mₑ. At the edge's own wavevector, the next band of its spin lies 0.09 eV higher. Among the states within 0.1 eV of the edge, that vertical distance falls to about 0.05 eV. The other spin's edge lies about 0.03 eV higher.", "The remaining notes are on the crystal's structure and ground state.", "Its opposed Fe moments are equal, as in an antiferromagnet, and it counts as ferrimagnetic only because no symmetry relates their sites."], "on_the_method": {"known_error": "We have no test on magnets or on bands as narrow as its electrons' and holes', whose masses depend strongly on the functional and the U, and whose real carriers often hop as small polarons."}}, "run_times": {"this_property": ["r²SCAN+U single point with band energies, 11 runs (50 atoms, 70 k-points, spin-polarised): from 2.9 min (bands at 14 k-points) to 12 min (bands at 160 k-points) on 16 vCPUs, summing to 76 min.", "BoltzTraP2, band interpolation and Boltzmann transport (50 atoms, 50 bands, 583 irreducible k-points): 71 s on 4 vCPUs (AMD EPYC).", "Together these used 20 vCPU-hours."]}}